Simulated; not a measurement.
{"material": "Pt(001) on La-ended La₂SiO₅(010) (X1 oxyorthosilicate structure)", "family": "metal films on oxides and halides", "design": {"metal": "Pt(001)", "substrate": "La2SiO5(010):La"}, "interface": "Pt(001) on La-ended La₂SiO₅(010) (X1 oxyorthosilicate structure)", "metal_structure": "fcc", "model": "A clean film on a clean face, at 0 K. It is strained to a common cell with at least six of its atoms to a layer, and never to a smaller one or a multiple of that, even where the two lattices match, so it usually meets the face at many different sites. The work of adhesion is the work to part them, or twice the metal's surface energy if that is less. The contact angle follows from it by the Young–Dupré equation.", "method": "r²SCAN+rVV10 with PAW at 450 eV, in the DFT code. The learned potential PET-MAD searched for the face's reconstruction and the film's placing, and DFT relaxed the lowest that it found, with the ceramic's lower half held and the film's outer layers rigid. There is no dipole correction. Each material's crystal and surface energy, and an insulator's band edges, were calculated once beforehand, and aren't among this design's timed runs.", "check_against_measurements": {"summary": "The work of adhesion was compared with published wetting, mostly read at second hand (Harding 1970, Ogino 1973, Li 1992, Gladkikh 2015, and others). Nearly all is of liquid drops, whose works were divided by 0.78, the median ratio of the liquids' measured tensions to the calculated surface energies. On 46 pairs, changes were 0.73 J/m² off, against 0.84 for predicting none, but changes of substrate alone were no better than predicting none, and Fe, Co and Ni on silica came out about 1 J/m² too low. So the least change is supported only for a change of metal. A single contact angle, fitted to all pairs, does better, at 0.60. Pairs that reacted in the laboratory were left out, though some are allowed here, such as Ti on MgO. The angle was not scored, and the height and the barrier are unchecked. Three pairs that were found later, on Y₂O₃ and BaTiO₃, were missed by 0.4 to 0.6 J/m², and leave those figures nearly as they are. Only 16 of the listed crystals were compared, so the rest are unchecked, as are films of Sb, Bi and compounds.", "properties": {"work of adhesion": {"bar": "missed, with an error in a change of 0.73 J/m² where at most 0.45 was allowed, and 73% of signs right where 80% were needed", "least_change_taken_as_resolved": "0.8 J/m²"}}, "failed": {"a work of adhesion's change between two substrates": "an error in a change of 0.68 J/m², against a bar of 0.45 and 0.60 for predicting no change"}}, "known_limit": "The work to part is the strained film's, while the metal's surface energy is the unstrained one. The contact angle, the cap on the work of adhesion and any interface energy therefore mix the two, and may be biased where the strain changes the film's area by over 5%, as it does in this cell. The size of that bias wasn't calculated.", "warnings": ["This face's ending names its highest atoms, or an ionic crystal's highest cation, which needn't make up its whole outer plane."], "caution": "Some of these results are doubtful; see the notes after them.", "work_of_adhesion_J_per_m2": 1.22, "work_to_part_J_per_m2": 1.22, "work_to_part_before_sides_relax_J_per_m2": 1.76, "work_to_part_by_PET_MAD_J_per_m2": 0.86, "given_back_as_sides_relax_J_per_m2": {"film": 0.3, "ceramic": 0.24}, "contact_angle_degrees": 121, "metal_surface_energy_J_per_m2": 2.5, "ceramic_surface_energy_mean_of_both_faces_J_per_m2": 1.41, "first_layer_above_highest_ceramic_atom_angstrom": 2.13, "first_layer_to_nearest_ceramic_atom": {"Pt–La": {"least_angstrom": 2.94, "mean_angstrom": 3.4, "film_atoms": 15, "film_atoms_near_the_least": 6, "near_means_within_angstrom": 0.35}, "Pt–O": {"least_angstrom": 1.99, "mean_angstrom": 3.04, "film_atoms": 15, "film_atoms_near_the_least": 4, "near_means_within_angstrom": 0.35}, "Pt–Si": {"least_angstrom": 4.83, "mean_angstrom": 5.43, "film_atoms": 15, "film_atoms_near_the_least": 7, "near_means_within_angstrom": 0.35}}, "in_the_top_angstrom_of_a_cell_of_the_bare_face": "2 La and 4 O", "area_angstrom2": 123.8, "film_principal_strains": [0.059, 0.0117], "angle_as_laid_between_film_shortest_in_plane_bond_and_face_shortest_repeat_degrees": 0.0, "k_mesh": [3, 2, 1], "electron_barrier_with_HSE06_edges_eV": 3.43, "ceramic_HSE06_gap_on_its_mesh_eV": 6.28, "barrier_range_over_the_middle_atoms_eV": 0.74, "barrier_definition": "The bulk's HSE06 conduction edge, lined up on the electrostatic potential at the slab's middle atoms, less the slab's r²SCAN+rVV10 Fermi level. The range is the span of those atoms' line-ups. That span is between single sites of a thin, relaxed slab, and isn't the mean's error. In 173 test designs the innermost atoms alone moved the mean by at most about 0.25 eV.", "bulk_HSE06_and_r2SCAN_edges_seconds_on_16_CPUs": 377, "crystals": ["La₂SiO₅ is indexed in P21/c, with a = 9.288 Å, b = 7.463 Å, c = 7.031 Å, β = 108.5°, as DFT relaxed it. It started from the Materials Project's entry mp-5152, which PET-MAD relaxed first."], "structure_relaxed_by_PET_MAD": {"cell_angstrom": [[2.953, 8.806, 0.0], [-14.063, 0.0, 0.0], [0.0, 0.0, 33.424]], "elements": ["La", "La", "O", "O", "O", "O", "La", "La", "O", "O", "O", "O", "La", "La", "O", "O", "O", "O", "La", "La", "Si", "Si", "O", "O", "O", "O", "O", "O", "O", "O", "Si", "Si", "La", "La", "O", "O", "O", "O", "La", "La", "O", "O", "O", "O", "La", "La", "O", "O", "O", "O", "La", "La", "Si", "Si", "O", "O", "O", "O", "O", "O", "O", "O", "Si", "Si", "La", "La", "O", "O", "O", "O", "La", "La", "O", "O", "O", "O", "La", "La", "O", "O", "O", "O", "La", "La", "Si", "Si", "O", "O", "O", "O", "O", "O", "O", "O", "Si", "Si", "La", "La", "O", "O", "O", "O", "La", "La", "O", "O", "O", "O", "La", "La", "O", "O", "O", "O", "La", "La", "Si", "Si", "O", "O", "O", "O", "O", "O", "O", "O", "Si", "Si", "Pt", "Pt", "Pt", "Pt", "Pt", "Pt", "Pt", "Pt", "Pt", "Pt", "Pt", "Pt", "Pt", "Pt", "Pt", "Pt", "Pt", "Pt", "Pt", "Pt", "Pt", "Pt", "Pt", "Pt", "Pt", "Pt", "Pt", "Pt", "Pt", "Pt", "Pt", "Pt", "Pt", "Pt", "Pt", "Pt", "Pt", "Pt", "Pt", "Pt", "Pt", "Pt", "Pt", "Pt", "Pt", "Pt", "Pt", "Pt", "Pt", "Pt", "Pt", "Pt", "Pt", "Pt", "Pt", "Pt", "Pt", "Pt", "Pt", "Pt"], "positions_angstrom": [[-3.876, 4.697, 20.06], [-10.744, 4.74, 19.842], [-1.511, 5.56, 20.056], [-8.598, 5.622, 19.457], [-12.792, 3.406, 20.055], [-6.02, 3.617, 19.971], [-1.65, 7.886, 19.648], [-8.765, 7.832, 19.581], [-2.894, 0.524, 18.711], [-9.901, 0.487, 18.655], [-3.93, 7.178, 19.752], [-11.002, 7.231, 19.619], [1.858, 7.622, 17.852], [-5.184, 7.644, 17.818], [-2.521, 3.244, 18.237], [-9.598, 3.206, 18.091], [-4.916, 5.278, 17.982], [-12.055, 5.24, 17.913], [-0.148, 4.245, 18.498], [-7.256, 4.344, 18.193], [-2.619, 1.713, 17.662], [-9.658, 1.66, 17.585], [-0.418, 6.705, 17.664], [-7.256, 6.767, 17.242], [-2.734, 7.826, 17.281], [-9.693, 7.823, 17.17], [-1.265, 1.268, 16.83], [-8.273, 1.25, 16.784], [-3.791, 1.797, 16.487], [-10.818, 1.69, 16.396], [-1.523, 7.01, 16.49], [-8.558, 7.002, 16.29], [-3.993, 4.224, 16.143], [-11.067, 4.166, 16.11], [0.734, 3.337, 16.118], [-6.244, 3.353, 16.041], [-1.941, 5.544, 15.917], [-9.008, 5.484, 15.887], [-6.017, 0.989, 15.758], [-13.079, 0.968, 15.74], [2.226, 7.978, 15.102], [-4.789, 7.963, 15.107], [-1.082, 7.978, 15.269], [-8.274, 7.893, 14.965], [-2.527, 0.977, 14.408], [-9.563, 0.963, 14.335], [-5.175, 5.439, 14.248], [-12.223, 5.443, 14.261], [-2.703, 3.345, 14.212], [-9.736, 3.321, 14.176], [-0.487, 4.314, 14.334], [-7.516, 4.31, 14.29], [2.026, 7.009, 13.83], [-4.987, 7.004, 13.827], [-0.331, 1.797, 13.763], [-7.355, 1.796, 13.764], [-4.891, 1.155, 13.522], [-11.913, 1.192, 13.51], [0.778, 7.574, 12.936], [-6.216, 7.57, 12.908], [-3.741, 6.982, 12.755], [-10.802, 6.98, 12.744], [-6.136, 1.774, 12.667], [-13.168, 1.774, 12.667], [-3.652, 4.519, 12.341], [-10.683, 4.519, 12.341], [-1.386, 5.406, 12.32], [-8.417, 5.406, 12.32], [1.079, 3.354, 12.268], [-5.952, 3.354, 12.268], [-1.549, 7.832, 12.122], [-8.58, 7.832, 12.122], [-2.99, 0.889, 11.376], [-10.022, 0.889, 11.376], [-6.418, 0.857, 11.379], [-13.449, 0.857, 11.379], [1.971, 7.651, 10.564], [-5.06, 7.651, 10.564], [-2.279, 3.325, 10.448], [-9.311, 3.325, 10.448], [-4.884, 5.282, 10.501], [-11.915, 5.282, 10.501], [-0.143, 4.609, 10.467], [-7.174, 4.609, 10.467], [-2.63, 1.766, 10.079], [-9.661, 1.766, 10.079], [-0.251, 7.083, 9.864], [-7.282, 7.083, 9.864], [-2.692, 7.59, 10.015], [-9.723, 7.59, 10.015], [-1.452, 0.983, 9.232], [-8.483, 0.983, 9.232], [-3.824, 1.915, 8.947], [-10.855, 1.915, 8.947], [-1.599, 7.104, 8.93], [-8.63, 7.104, 8.93], [-3.837, 4.381, 8.369], [-10.868, 4.381, 8.369], [0.756, 3.578, 8.479], [-6.275, 3.578, 8.479], [-1.644, 5.584, 8.367], [-8.675, 5.584, 8.367], [-6.09, 1.282, 8.968], [-13.122, 1.282, 8.968], [-11.491, 6.842, 8.183], [-4.46, 6.842, 8.183], [-1.712, 8.224, 7.728], [-8.743, 8.224, 7.728], [-2.443, 0.858, 6.802], [-9.475, 0.858, 6.802], [-4.929, 5.086, 6.354], [-11.961, 5.086, 6.354], [-2.054, 3.192, 6.811], [-9.086, 3.192, 6.811], [-0.308, 4.484, 6.644], [-7.34, 4.484, 6.644], [-11.773, 6.706, 6.583], [-4.742, 6.706, 6.583], [0.258, 0.803, 6.786], [-6.774, 0.803, 6.786], [-4.415, 0.568, 5.5], [-11.446, 0.568, 5.5], [0.946, 7.459, 6.141], [-6.086, 7.459, 6.141], [-3.341, 7.233, 5.8], [-10.372, 7.233, 5.8], [-2.617, 8.622, 6.276], [-9.649, 8.622, 6.276], [-9.6, 8.842, 22.325], [-9.607, 5.963, 22.447], [-6.624, 11.826, 22.293], [-12.369, 8.855, 22.316], [-12.351, 5.963, 22.328], [-9.618, 11.607, 21.97], [-15.083, 8.856, 22.332], [-15.043, 5.772, 22.048], [-12.387, 11.781, 22.243], [-17.505, 9.727, 21.888], [-18.789, 7.546, 21.544], [-15.164, 11.624, 22.343], [-6.855, 8.942, 22.279], [-20.932, 6.14, 22.237], [-17.905, 12.336, 21.825], [-8.157, 10.429, 24.047], [-8.157, 7.452, 24.181], [-8.073, 4.39, 24.048], [-10.923, 10.408, 24.094], [-11.021, 7.422, 24.169], [-11.052, 4.407, 24.099], [-13.702, 10.344, 24.154], [-13.895, 7.312, 24.093], [-13.872, 4.449, 24.07], [-16.569, 10.357, 24.206], [-16.685, 7.334, 23.937], [-16.721, 4.577, 23.966], [-19.295, 10.306, 24.021], [-19.364, 7.447, 24.062], [-19.395, 4.598, 23.988], [-9.555, 8.872, 25.961], [-9.602, 5.937, 25.961], [-6.696, 11.807, 25.961], [-12.368, 8.872, 25.961], [-12.414, 5.937, 25.961], [-9.508, 11.807, 25.961], [-15.18, 8.872, 25.961], [-15.227, 5.937, 25.961], [-12.321, 11.807, 25.961], [-17.993, 8.872, 25.961], [-18.04, 5.937, 25.961], [-15.134, 11.807, 25.961], [-6.743, 8.872, 25.961], [-20.852, 5.937, 25.961], [-17.946, 11.807, 25.961], [-8.126, 10.34, 27.924], [-8.172, 7.404, 27.924], [-8.219, 4.469, 27.924], [-10.938, 10.34, 27.924], [-10.985, 7.404, 27.924], [-11.032, 4.469, 27.924], [-13.751, 10.34, 27.924], [-13.797, 7.404, 27.924], [-13.844, 4.469, 27.924], [-16.563, 10.34, 27.924], [-16.61, 7.404, 27.924], [-16.656, 4.469, 27.924], [-19.376, 10.34, 27.924], [-19.422, 7.404, 27.924], [-19.469, 4.469, 27.924]]}, "structure_relaxed_by_DFT": {"cell_angstrom": [[2.953, 8.806, 0.0], [-14.063, 0.0, 0.0], [0.0, 0.0, 33.424]], "elements": ["La", "La", "O", "O", "O", "O", "La", "La", "O", "O", "O", "O", "La", "La", "O", "O", "O", "O", "La", "La", "Si", "Si", "O", "O", "O", "O", "O", "O", "O", "O", "Si", "Si", "La", "La", "O", "O", "O", "O", "La", "La", "O", "O", "O", "O", "La", "La", "O", "O", "O", "O", "La", "La", "Si", "Si", "O", "O", "O", "O", "O", "O", "O", "O", "Si", "Si", "La", "La", "O", "O", "O", "O", "La", "La", "O", "O", "O", "O", "La", "La", "O", "O", "O", "O", "La", "La", "Si", "Si", "O", "O", "O", "O", "O", "O", "O", "O", "Si", "Si", "La", "La", "O", "O", "O", "O", "La", "La", "O", "O", "O", "O", "La", "La", "O", "O", "O", "O", "La", "La", "Si", "Si", "O", "O", "O", "O", "O", "O", "O", "O", "Si", "Si", "Pt", "Pt", "Pt", "Pt", "Pt", "Pt", "Pt", "Pt", "Pt", "Pt", "Pt", "Pt", "Pt", "Pt", "Pt", "Pt", "Pt", "Pt", "Pt", "Pt", "Pt", "Pt", "Pt", "Pt", "Pt", "Pt", "Pt", "Pt", "Pt", "Pt", "Pt", "Pt", "Pt", "Pt", "Pt", "Pt", "Pt", "Pt", "Pt", "Pt", "Pt", "Pt", "Pt", "Pt", "Pt", "Pt", "Pt", "Pt", "Pt", "Pt", "Pt", "Pt", "Pt", "Pt", "Pt", "Pt", "Pt", "Pt", "Pt", "Pt"], "positions_angstrom": [[-3.844, 4.686, 19.956], [-10.766, 4.758, 19.785], [-1.486, 5.566, 19.969], [-8.598, 5.59, 19.482], [-12.781, 3.351, 19.944], [-5.973, 3.573, 19.92], [-1.608, 7.864, 19.568], [-8.728, 7.803, 19.528], [-2.863, 0.533, 18.723], [-9.891, 0.503, 18.68], [-3.887, 7.17, 19.734], [-10.976, 7.216, 19.618], [1.866, 7.643, 17.819], [-5.184, 7.661, 17.808], [-2.539, 3.252, 18.23], [-9.595, 3.22, 18.099], [-4.925, 5.292, 17.952], [-12.05, 5.268, 17.874], [-0.126, 4.236, 18.344], [-7.255, 4.335, 18.146], [-2.6, 1.712, 17.658], [-9.643, 1.666, 17.599], [-0.387, 6.736, 17.619], [-7.285, 6.796, 17.322], [-2.712, 7.825, 17.267], [-9.7, 7.819, 17.174], [-1.222, 1.292, 16.862], [-8.244, 1.257, 16.825], [-3.768, 1.766, 16.48], [-10.797, 1.684, 16.405], [-1.513, 7.004, 16.45], [-8.548, 7.0, 16.304], [-3.984, 4.196, 16.119], [-11.038, 4.15, 16.085], [0.75, 3.338, 16.128], [-6.24, 3.348, 16.054], [-1.904, 5.5, 15.959], [-8.952, 5.459, 15.934], [-6.017, 0.983, 15.744], [-13.064, 0.965, 15.727], [2.204, 7.974, 15.133], [-4.816, 7.956, 15.145], [-1.118, 7.952, 15.204], [-8.264, 7.89, 14.985], [-2.524, 0.973, 14.373], [-9.556, 0.961, 14.322], [-5.185, 5.43, 14.268], [-12.228, 5.436, 14.278], [-2.699, 3.35, 14.205], [-9.731, 3.332, 14.176], [-0.476, 4.309, 14.295], [-7.5, 4.306, 14.259], [2.025, 7.006, 13.846], [-4.991, 7.001, 13.848], [-0.324, 1.801, 13.773], [-7.351, 1.796, 13.773], [-4.889, 1.159, 13.525], [-11.914, 1.188, 13.517], [0.784, 7.577, 12.946], [-6.216, 7.575, 12.928], [-3.734, 6.98, 12.792], [-10.792, 6.98, 12.776], [-6.136, 1.774, 12.667], [-13.168, 1.774, 12.667], [-3.652, 4.519, 12.341], [-10.683, 4.519, 12.341], [-1.386, 5.406, 12.32], [-8.417, 5.406, 12.32], [1.079, 3.354, 12.268], [-5.952, 3.354, 12.268], [-1.549, 7.832, 12.122], [-8.58, 7.832, 12.122], [-2.99, 0.889, 11.376], [-10.022, 0.889, 11.376], [-6.418, 0.857, 11.379], [-13.449, 0.857, 11.379], [1.971, 7.651, 10.564], [-5.06, 7.651, 10.564], [-2.279, 3.325, 10.448], [-9.311, 3.325, 10.448], [-4.884, 5.282, 10.501], [-11.915, 5.282, 10.501], [-0.143, 4.609, 10.467], [-7.174, 4.609, 10.467], [-2.63, 1.766, 10.079], [-9.661, 1.766, 10.079], [-0.251, 7.083, 9.864], [-7.282, 7.083, 9.864], [-2.692, 7.59, 10.015], [-9.723, 7.59, 10.015], [-1.452, 0.983, 9.232], [-8.483, 0.983, 9.232], [-3.824, 1.915, 8.947], [-10.855, 1.915, 8.947], [-1.599, 7.104, 8.93], [-8.63, 7.104, 8.93], [-3.837, 4.381, 8.369], [-10.868, 4.381, 8.369], [0.756, 3.578, 8.479], [-6.275, 3.578, 8.479], [-1.644, 5.584, 8.367], [-8.675, 5.584, 8.367], [-6.09, 1.282, 8.968], [-13.122, 1.282, 8.968], [-11.491, 6.842, 8.183], [-4.46, 6.842, 8.183], [-1.712, 8.224, 7.728], [-8.743, 8.224, 7.728], [-2.443, 0.858, 6.802], [-9.475, 0.858, 6.802], [-4.929, 5.086, 6.354], [-11.961, 5.086, 6.354], [-2.054, 3.192, 6.811], [-9.086, 3.192, 6.811], [-0.308, 4.484, 6.644], [-7.34, 4.484, 6.644], [-11.773, 6.706, 6.583], [-4.742, 6.706, 6.583], [0.258, 0.803, 6.786], [-6.774, 0.803, 6.786], [-4.415, 0.568, 5.5], [-11.446, 0.568, 5.5], [0.946, 7.459, 6.141], [-6.086, 7.459, 6.141], [-3.341, 7.233, 5.8], [-10.372, 7.233, 5.8], [-2.617, 8.622, 6.276], [-9.649, 8.622, 6.276], [-9.616, 8.861, 22.288], [-9.615, 5.956, 22.355], [-6.676, 11.832, 22.236], [-12.376, 8.867, 22.257], [-12.354, 5.954, 22.273], [-9.65, 11.642, 21.906], [-15.104, 8.862, 22.279], [-15.016, 5.688, 21.966], [-12.388, 11.758, 22.214], [-17.528, 9.741, 21.805], [-18.879, 7.608, 21.442], [-15.171, 11.615, 22.295], [-6.916, 8.954, 22.212], [-20.95, 6.118, 22.19], [-17.94, 12.33, 21.745], [-8.149, 10.416, 24.004], [-8.164, 7.437, 24.11], [-8.086, 4.39, 23.977], [-10.923, 10.4, 24.041], [-11.024, 7.417, 24.091], [-11.061, 4.42, 24.045], [-13.711, 10.346, 24.096], [-13.9, 7.331, 24.014], [-13.876, 4.454, 24.007], [-16.576, 10.328, 24.12], [-16.688, 7.311, 23.848], [-16.733, 4.571, 23.896], [-19.296, 10.302, 23.916], [-19.367, 7.454, 23.976], [-19.409, 4.584, 23.918], [-9.554, 8.868, 25.842], [-9.601, 5.933, 25.842], [-6.695, 11.804, 25.842], [-12.367, 8.868, 25.842], [-12.414, 5.933, 25.842], [-9.508, 11.804, 25.842], [-15.18, 8.868, 25.842], [-15.226, 5.933, 25.842], [-12.32, 11.804, 25.842], [-17.992, 8.868, 25.842], [-18.039, 5.933, 25.842], [-15.133, 11.804, 25.842], [-6.742, 8.868, 25.842], [-20.851, 5.933, 25.842], [-17.945, 11.804, 25.842], [-8.125, 10.336, 27.805], [-8.172, 7.401, 27.805], [-8.218, 4.466, 27.805], [-10.937, 10.336, 27.805], [-10.984, 7.401, 27.805], [-11.031, 4.466, 27.805], [-13.75, 10.336, 27.805], [-13.796, 7.401, 27.805], [-13.843, 4.466, 27.805], [-16.562, 10.336, 27.805], [-16.609, 7.401, 27.805], [-16.656, 4.466, 27.805], [-19.375, 10.336, 27.805], [-19.422, 7.401, 27.805], [-19.468, 4.466, 27.805]]}, "notes_on_the_results": {"warnings": ["The first layer's atoms have moved sideways against one another by 0.5 Å in rms, so that layer has turned or rearranged under the rest of the film, and the results are for that structure. In PET-MAD this placing takes 0.86 J/m² to part, against a median of 0.83 for all 16.", "Relaxed from where they part, the two sides would give 1.38 J/m². The work to part is less, since a side lies lower when it's relaxed as it was first made."]}, "run_times": ["search of a film's placings with PET-MAD (188 atoms): 182 s on 16 vCPUs (Intel Xeon).", "r²SCAN+rVV10 relaxation of a slab, 5 runs (60 to 188 atoms): 59 to 1,499 s each on 16 vCPUs (AMD EPYC, Intel Xeon).", "r²SCAN+rVV10 levels of a slab (188 atoms): 206 s on 16 vCPUs (AMD EPYC)."]}